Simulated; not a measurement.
{"material": "F-43m BN(110) on monolayer SnS₂", "what": "A dielectric film's permittivity, and the inverse capacitance of its ideal interface, calculated in r²SCAN+rVV10", "check_against_measurements": "The interface capacitance from this method failed its check against measurements, so it is only an ideal, abrupt interface's and shouldn't be taken for a real device's. On six measured capacitors it did worse than guessing, being about 60 m²/F too low for two of amorphous Al₂O₃, for which sapphire stood in, and from 7 too low to 9 too high for the others. The permittivities were far better than guessing, but also missed the bars that were set beforehand: the static one through a few crystals with soft modes, and the electronic one narrowly.", "cell": {"method": "Both lattices are from r²SCAN+rVV10 in VASP, and the channel is strained to fit the film. This is the pair's smallest fit, whose faces needn't be those that would grow. The learned potential PET-MAD, with D3's dispersion, relaxed 32 placings and chose the endings and how the two lie, on a thicker channel that was then cut to one layer. r²SCAN+rVV10 in our DFT code then relaxed the stack to 0.01 eV/Å, within any symmetry that it nearly had, and with the channel's furthest plane of atoms held where that potential left it. The DFT runs have no spin. It wasn't searched for unstable modes, and nothing tests whether the two would react.", "film": {"bulk_lattice_lengths_A": [3.611, 3.611, 3.611], "atoms": 170, "thickness_between_outer_atoms_A": 20.4, "plane_at_the_interface_before_relaxing": "5 B and 5 N"}, "channel": {"bulk_lattice_lengths_A": [3.664, 3.664, 5.928], "atoms": 12, "thickness_between_outer_atoms_A": 2.9, "plane_at_the_interface_before_relaxing": "4 S", "strain_in_the_plane": "+0.6% and −1.5%"}, "shortest_distance_across": "3.28 Å, from the channel's S to the film's N"}, "warnings": ["The film meets the channel with a bare cut of its crystal, whose atoms lack neighbours. A real, passivated face may lie further off, and each Å of vacuum adds 11.3 m²/F."], "definitions": "The permittivity is along the film's normal. For a film of thickness t, 1/C per area is t/(ε ε₀) plus this one interface's inverse capacitance, and a capacitor's other interface adds its own. t counts from where the film would begin if all its atoms had the density of its middle, and each Å by which that plane is moved into the film adds 11.29/ε m²/F. A negative value only means that the film acts thinner than t. The added oxide thickness is the same quantity in Å of SiO₂. The channel's quantum capacitance is left out, and is a further term in series, which can be far larger. Here t counts from 2.52 Å above the channel's highest atom. Our DFT code's own output counts t from the input's dielectric_boundary, midway between the two sides, so it prints another value.", "with_relaxed_ions": {"method": "r²SCAN+rVV10, on 8×2 k-points with 0.026 eV of Fermi–Dirac smearing. A charged sheet over the film draws in 3×10¹² electrons per cm², and the values come from a straight line through the potential's change in the film. The ions relax in its field, at 0 K, with the film free along its normal and in shear but clamped in its plane. Constant forces cancel those that the first relaxation left.", "program": "Our DFT code (PAW, 500 eV)", "known_error": "The permittivity was a median of 4% from measurements at room temperature, on 39 crystals, but four of the five measured above 30 came out 18 to 110% too high. The inverse capacitance failed its check, and in trials on about 40 stacks a thicker film, a tighter relaxation or an electrode's finer k-mesh moved it by up to 0.8 m²/F, but for one that then fell into another structure.", "errors_from_the_lines_bend_and_any_leak_alone": {"permittivity": 0.03, "inverse_capacitance_m2_per_F": 0.07}, "static_permittivity": 7.13, "inverse_interface_capacitance_m2_per_F": 10.8, "added_oxide_thickness_A": 3.7}, "with_frozen_ions": {"method": "r²SCAN+rVV10, on 8×2 k-points with 0.026 eV of Fermi–Dirac smearing. A charged sheet over the film draws in 3×10¹² electrons per cm², and the values come from a straight line through the potential's change in the film. The ions are frozen.", "program": "Our DFT code (PAW, 500 eV)", "known_error": "The permittivity was 5% too high on average, against 36 measured crystals. This inverse capacitance wasn't compared with measurements. A k-mesh twice as fine moved it by up to 0.3 m²/F on ten electrodes. VASP repeated it within 0.5 on five of the six stacks that had a value in both codes.", "errors_from_the_lines_bend_and_any_leak_alone": {"permittivity": 0.02, "inverse_capacitance_m2_per_F": 0.1}, "electronic_permittivity": 4.47, "inverse_interface_capacitance_m2_per_F": 12.3, "added_oxide_thickness_A": 4.2}, "bulk_crystal": {"method": "The dielectric response of the film's bulk crystal in r²SCAN+rVV10, along the film's normal, at 0 K and in a fixed cell", "program": "our DFT code", "known_error": "Against measurements, the electronic value was 5% too high on average (41 crystals). The static one was a median of 5% off (43), but up to 60% too high where a mode is soft, and over three times too high in rutile.", "pressure_at_this_lattice_GPa": -1.2, "static_permittivity": 6.94, "electronic_permittivity": 4.47}, "structure": {"about": "As relaxed above. The first 170 atoms are the film's.", "cell_in_the_plane_A": [[0.0, 3.611], [-12.765, 0.0]], "symbols": "B N B N B N B N B N B N B N B N B N B N B N B N B N B N B N B N B N B N B N B N B N B N B N B N B N B N B N B N B N B N B N B N B N B N B N B N B N B N B N B N B N B N B N B N B N B N B N B N B N B N B N B N B N B N B N B N B N B N B N B N B N B N B N B N B N B N B N B N B N B N B N B N B N B N B N B N B N B N B N B N B N B N B N B N B N S Sn S S Sn S S Sn S S Sn S", "positions_A": "-10.20 3.82 32.29; -8.93 3.15 32.51; -8.93 2.19 31.29; -10.20 1.31 31.26; -10.20 4.00 29.94; -8.93 3.10 29.95; -8.93 2.20 28.68; -10.20 1.30 28.68; -10.20 4.00 27.40; -8.93 3.10 27.40; -8.93 2.20 26.13; -10.20 1.29 26.13; -10.20 4.00 24.85; -8.93 3.10 24.85; -8.93 2.20 23.58; -10.20 1.29 23.58; -10.20 0.39 22.31; -8.93 3.10 22.31; -8.93 2.20 21.03; -10.20 1.29 21.03; -10.20 4.00 19.76; -8.93 3.10 19.76; -8.93 2.20 18.48; -10.20 1.29 18.48; -10.20 0.39 17.21; -8.93 3.10 17.21; -8.93 2.20 15.93; -10.20 1.30 15.93; -10.20 3.99 14.67; -8.93 3.10 14.66; -8.93 2.19 13.33; -10.20 1.31 13.35; -10.20 3.82 12.32; -8.93 3.15 12.12; -7.65 3.82 32.29; -6.37 3.15 32.51; -6.37 2.19 31.29; -7.65 1.31 31.26; -7.65 4.00 29.94; -6.37 3.10 29.95; -6.37 2.20 28.68; -7.65 1.30 28.68; -7.65 4.00 27.40; -6.37 3.10 27.40; -6.37 2.20 26.13; -7.65 1.29 26.13; -7.65 4.00 24.85; -6.37 3.10 24.85; -6.37 2.20 23.58; -7.65 1.29 23.58; -7.65 0.39 22.31; -6.37 3.10 22.30; -6.37 2.20 21.03; -7.65 1.29 21.03; -7.65 4.00 19.76; -6.37 3.10 19.76; -6.37 2.20 18.48; -7.65 1.29 18.48; -7.65 0.39 17.21; -6.37 3.10 17.21; -6.37 2.20 15.93; -7.65 1.30 15.93; -7.65 3.99 14.67; -6.37 3.10 14.66; -6.38 2.19 13.32; -7.65 1.31 13.35; -7.65 3.82 12.32; -6.38 3.16 12.11; -5.10 3.82 32.29; -3.82 3.15 32.50; -3.82 2.19 31.29; -5.10 1.31 31.26; -5.10 4.00 29.94; -3.82 3.10 29.95; -3.82 2.20 28.68; -5.10 1.30 28.68; -5.10 4.00 27.40; -3.82 3.10 27.40; -3.82 2.20 26.13; -5.10 1.29 26.13; -5.10 4.00 24.85; -3.82 3.10 24.85; -3.82 2.20 23.58; -5.10 1.29 23.58; -5.10 0.39 22.30; -3.82 3.10 22.30; -3.82 2.20 21.03; -5.10 1.29 21.03; -5.10 4.00 19.75; -3.82 3.10 19.75; -3.82 2.20 18.48; -5.10 1.29 18.48; -5.10 0.39 17.20; -3.82 3.10 17.20; -3.82 2.20 15.92; -5.10 1.30 15.93; -5.10 4.00 14.67; -3.82 3.10 14.65; -3.82 2.19 13.32; -5.10 1.31 13.35; -5.10 3.82 12.31; -3.82 3.15 12.10; -2.54 3.82 32.29; -1.27 3.15 32.50; -1.27 2.19 31.29; -2.54 1.31 31.26; -2.54 4.00 29.94; -1.27 3.10 29.95; -1.27 2.20 28.68; -2.54 1.30 28.68; -2.54 4.00 27.40; -1.27 3.10 27.40; -1.27 2.20 26.13; -2.54 1.29 26.13; -2.54 4.00 24.85; -1.27 3.10 24.85; -1.27 2.20 23.58; -2.54 1.29 23.58; -2.54 0.39 22.30; -1.27 3.10 22.30; -1.27 2.20 21.03; -2.54 1.29 21.03; -2.54 4.00 19.75; -1.27 3.10 19.75; -1.27 2.20 18.48; -2.54 1.29 18.48; -2.54 0.39 17.20; -1.27 3.10 17.20; -1.27 2.20 15.92; -2.54 1.30 15.92; -2.54 4.00 14.66; -1.27 3.10 14.65; -1.27 2.19 13.32; -2.54 1.31 13.34; -2.54 3.82 12.30; -1.27 3.15 12.10; 0.01 3.82 32.29; -11.48 3.15 32.51; -11.48 2.19 31.29; 0.01 1.31 31.26; -12.76 4.00 29.94; -11.48 3.10 29.95; -11.48 2.20 28.68; -12.76 1.30 28.68; 0.01 4.00 27.40; -11.48 3.10 27.40; -11.48 2.20 26.13; -12.76 1.29 26.13; -12.76 4.00 24.85; -11.48 3.10 24.85; -11.48 2.20 23.58; 0.01 1.29 23.58; -12.76 0.39 22.30; -11.48 3.10 22.30; -11.48 2.20 21.03; -12.76 1.29 21.03; 0.01 4.00 19.75; -11.48 3.10 19.76; -11.48 2.20 18.48; -12.76 1.29 18.48; -12.76 0.39 17.20; -11.48 3.10 17.21; -11.48 2.20 15.93; 0.01 1.30 15.93; 0.01 4.00 14.67; -11.48 3.10 14.66; -11.48 2.19 13.32; -12.76 1.31 13.34; -12.76 3.82 12.31; -11.48 3.16 12.11; -10.01 2.13 6.01; -11.08 0.32 7.47; -8.95 0.34 8.94; -6.82 0.31 6.00; -7.88 2.13 7.48; -5.75 2.10 8.94; -3.62 2.12 6.00; -4.69 0.31 7.47; -2.57 0.34 8.94; -0.44 0.32 6.00; -1.50 2.13 7.48; -12.14 2.10 8.94"}, "run_times": ["structure search with the learned potential PET-MAD and D3 (194 atoms): 701 s on 16 vCPUs (AMD EPYC).", "r²SCAN+rVV10 relaxation of the stack in our DFT code (182 atoms): 140 s on 32 vCPUs (AMD EPYC).", "r²SCAN+rVV10 gating of the stack with frozen ions in our DFT code (182 atoms): 371 s on 16 vCPUs (AMD EPYC).", "r²SCAN+rVV10 gating of the stack with relaxed ions in our DFT code (182 atoms): 1,651 s on 32 vCPUs (AMD EPYC).", "r²SCAN+rVV10 dielectric response of the bulk crystal in our DFT code (2 atoms): 13 s on 16 vCPUs (AMD EPYC)."]}